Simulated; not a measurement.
{"formula": "Sc3Ag4Sn4", "space_group": "Immm", "property": "Bader charges", "method": {"name": "r²SCAN, with Bader's analysis of the density", "program": "our DFT code", "known_error": "In our tests on over 100 crystals, our DFT code's and VASP's mean charges of an element differed by 0.01 e in the median, and by about 0.3 e at most, in perchlorates, where our DFT code's match a calculation with all the electrons."}, "notes": ["Sites are numbered by element in the order of the structure's list, and are given only where an element's atoms differ by 0.05 e or more.", "A Bader charge is not an oxidation state: in a salt it's usually smaller, and in an alloy it also counts how the atoms share the space.", "Our own script averages the atoms' charges, and gives any maximum of the density on a bond between two like atoms of a non-metal or metalloid to those atoms.", "Electrons between the atoms, as in an electride, count as an atom's unless the density has a maximum there.", "The values leave out spin–orbit coupling.", "The remaining notes are on the crystal's structure and ground state.", "r²SCAN puts grey tin, the reference for Sn, about 0.1 eV per atom too far below white tin, the metal (against the real difference in Mehl et al., arXiv:2010.07168). So a metal's formation energy can be about 0.1 eV too high for each Sn atom, as our fit to measured intermetallics also finds, with a wide scatter. That changes its energy above the hull only where elemental Sn is a competing phase."], "values": {"mean_charges_e": {"Sc": 1.53, "Ag": -0.53, "Sn": -0.62}, "charges_of_unlike_sites_e": {"Sn1": -0.98, "Sn2": -0.25}, "mean_basin_volumes_Å3": {"Sc": 13.7, "Ag": 21.3, "Sn": 28.1}}, "structure": {"cell": {"a": 4.419, "b": 7.348, "c": 14.707}, "sites": [["Sc", "2a", 0, 0, 0], ["Sc", "4j", 0.5, 0, 0.3746], ["Ag", "8l", 0, 0.2965, 0.3249], ["Sn", "4h", 0, 0.196, 0.5], ["Sn", "4i", 0, 0, 0.2119]], "relaxed_in": "r²SCAN", "starting_structure": "a guess, made by putting other elements into a structure that a learned potential had relaxed, and scaling its cell"}, "ground_state": {"method": "r²SCAN", "program": "our DFT code", "energy_above_hull_meV_per_atom": 76, "magnetic_order": "none"}, "run_times": {"this_property": ["Our DFT code, r²SCAN single point with Bader charges (11 atoms, 432 k-points): 13 s on 16 vCPUs (AMD EPYC)."]}}